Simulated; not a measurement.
{"property": "adsorption energy", "adsorbate": "Pt(MeCp)Me3", "adsorbate_name": "trimethyl(methylcyclopentadienyl)platinum", "adsorbate_formula": "C9H16Pt", "surface": "θ-TaN(0001), with a full layer of NH in the places of the next N", "series": ["Adsorption of Pt(MeCp)Me3 on NHx-ended nitrides, changing the nitride"], "definition": "The energy of the slab with one adsorbate, less those of the relaxed clean slab and the free adsorbate, so that a negative one means binding. It has no zero-point, thermal or spin–orbit term.", "method": "Plane-wave PAW DFT, with a dipole correction and Gaussian smearing of 0.2 eV, extrapolated to none. r²SCAN+rVV10 relaxed the slabs at a cutoff of 570 eV with a shifted 2×2 mesh, and their energies are single points with a shifted 3×3 mesh. rev-vdW-DF2 and vdW-DF2 each relaxed the lowest structure and its references again, with no search of its own (so a looser form may be lower in it) and with the slab scaled to its own lattice, at 510 eV (570 for vdW-DF2). The free adsorbate is in a box, at Γ with 0.01 eV of smearing, relaxed from a conformer that the learned potential OrbMol chose. The DFT code's cutoffs are the middle of a smooth edge, and its single points have its search for lower electronic states. The slab's runs have no spin.", "slab": "The slab was cut from the bulk crystal, with 7 atomic layers, and Ta outermost on both sides. The lowest 3 are held at the bulk's places. Its cell has 48 Ta, 48 N and 12 H, and one adsorbate on one side, which is 1.12 per nm².", "search": "The learned potential PET-MAD with D3 and another learned potential proposed poses from 240 starts and 48 further moves. DFT took a few steps in 14 trials, and went on to relax 4. The search was for the whole molecule, and didn't look for its reactions, whose products may lie much lower. A further search with PET-MAD, from 80 more starts, let the molecule's ligands slip on its metal, and DFT's trials include its best whole poses. Starts were put in contact, so a barrier may lie between the gas and a structure here.", "known_errors": "This sort of face wasn't checked against measurements. On others r²SCAN+rVV10 mostly bound small adsorbates too strongly, with mean errors of 23% for atoms, radicals and CO on bare metals, 31% for other molecules there and 41% on bare conducting compounds. Against the RPA on its own structures, on Cu, Ru, Mo and TiN, r²SCAN+rVV10 bound molecules more strongly by 0.42 eV on average (44%, in 38 cases), and atoms and radicals by 0.45 eV (12%, in 17). rev-vdW-DF2 did so by 21% and 13%. In 70 random cases, two searches that were at least as thorough as this one differed by over 0.05 eV in five (by up to 1.2 eV, or about 50%), and in a sixth only one of them found a minimum with the molecule whole. So a lower structure is missed in a few per cent or more. In 25 cases, 1.3 to 2 times the area moved the energy by 0.02 eV on average (1%), and 0.19 at most. On ten metallic faces two more held layers moved CO's and O's energies by 0.06 eV on average (2%), and by 0.13 at most.", "notes": ["θ-TaN has the structure of WC, and isn't the usual hexagonal phase, ε. Barrier films are mostly cubic or amorphous. The full, ordered layer is an idealised ending."], "adsorption_energy_eV": {"r²SCAN+rVV10": -0.75, "rev-vdW-DF2": -0.62, "vdW-DF2": -0.63}, "agreement": "The 3 functionals agree on the sign. They span 0.13 eV, or 17% of r²SCAN+rVV10's value.", "log10_of_the_desorption_rate_per_s": {"about": "Only an estimate, which takes the binding energy for the barrier. Its prefactor of 1e16 per second is assumed, and could be off by two or three powers of ten. Each 0.1 eV of error in the energy is about another, and r²SCAN+rVV10 mostly binds too strongly, so the true rate is probably higher, and may lie outside the range. A reaction may come first.", "150 °C": {"r²SCAN+rVV10": 7, "range_over_the_functionals": [7, 9]}, "300 °C": {"r²SCAN+rVV10": 9, "range_over_the_functionals": [9, 11]}}, "in_r²SCAN+rVV10": {"geometry": {"about": "A bond here is a distance within 0.4 Å of the sum of two covalent radii, or 0.3 Å with H.", "binding": "No atom of it is within bonding distance of the surface, and it has no ordinary hydrogen bond.", "pair_that_comes_nearest_to_a_bond_ang": {"adsorbate H to surface Ta": 3.23}, "height_of_its_lowest_C_over_the_outermost_N_ang": 3.09, "largest_move_in_the_slab_but_for_H_ang": {"Ta": 0.02}, "shortest_distance_to_its_periodic_images_ang": 3.89}, "parts_of_the_energy_eV": {"straining_the_slab": 0.02, "straining_the_adsorbate": 0.0, "between_its_periodic_images_without_the_slab": -0.03, "joining_the_two_in_those_shapes": -0.74}, "rVV10's_term_within_the_whole_eV": -0.59, "bader_charges_e": {"net_on_the_adsorbate's_atoms": -0.01}, "dipole_of_the_free_adsorbate_debye": 1.8, "work_function_clean_and_covered_eV": [2.97, 3.05], "d_band_centre_of_the_clean_site_from_the_fermi_level_eV": {"Ta": 2.13}, "other_relaxed_structures": [{"binding": "No atom of it is within bonding distance of the surface, and it has no ordinary hydrogen bond.", "energy_from_the_same_zero_eV": -0.72}], "structure": {"about": "In Å, from the slab's nearest atom, with z along the outward normal.", "cell_ang": [[10.15, 0.0, 0.0], [-5.075, 8.79, 0.0], [0.0, 0.0, 32.0]], "adsorbate": ["Pt 0.20 3.09 3.23", "C -0.94 1.43 2.09", "C 0.02 0.78 2.92", "C 1.15 -0.08 2.45", "C -0.31 1.07 4.27", "C -1.49 1.88 4.29", "C -1.87 2.10 2.94", "H -0.97 1.41 1.01", "H 1.93 -0.15 3.20", "H 1.59 0.32 1.53", "H 0.80 -1.09 2.23", "H 0.23 0.71 5.14", "H -1.99 2.26 5.16", "H -2.71 2.70 2.61", "C 2.08 3.26 2.42", "H 2.73 2.52 2.88", "H 2.51 4.25 2.57", "H 2.00 3.07 1.34", "C 0.97 4.23 4.77", "H 1.75 3.66 5.29", "H 0.16 4.46 5.48", "H 1.39 5.16 4.40", "C -0.23 4.90 2.36", "H -0.84 5.51 3.05", "H 0.68 5.45 2.11", "H -0.80 4.71 1.45"], "nearest_atoms_of_the_slab": ["H 0.00 0.00 0.00", "H -2.68 1.56 0.00", "H 2.52 4.54 0.00", "H 2.57 1.58 0.01", "H -0.01 5.99 0.00", "H 0.01 3.09 0.02", "H -2.58 4.52 0.01", "H 2.54 -1.38 0.01", "N -2.58 1.57 -1.00", "N -0.03 0.09 -1.00", "N -0.02 3.04 -0.99", "N 2.51 4.51 -1.01", "N 2.52 1.57 -1.00", "N -0.03 5.97 -1.01", "H -0.04 -2.83 0.01", "N -2.57 4.50 -1.00", "N 2.51 -1.36 -1.00", "Ta -0.88 1.57 -2.22", "H 5.03 3.04 0.01", "H -2.57 -1.36 0.00", "Ta 1.66 3.03 -2.23", "Ta -0.88 4.50 -2.23", "N -0.03 -2.83 -1.00", "Ta 1.66 0.11 -2.24", "N -2.57 -1.36 -1.01", "H 5.05 0.10 0.01", "N 5.05 3.04 -1.00"]}}, "as_the_other_functionals_relaxed_it": {"rev-vdW-DF2": {"lattice_longer_by_percent": 0.3, "distance_from_its_H_to_Ta_ang": 3.36}, "vdW-DF2": {"lattice_longer_by_percent": 2.7, "distance_from_its_H_to_H_ang": 2.08}}, "orbital_levels_from_the_vacuum_eV": {"about": "An empty level within 1.2 eV of the vacuum is left out.", "r²SCAN+rVV10": {"free_adsorbate": {"highest_filled": -5.28}}}, "runs_below": "They are those on the slab with its adsorbate, and any that ran out of memory. The references' had like inputs, and are left out with their warnings. The first steps were stopped after six on purpose, which the DFT code can call a failure.", "run_times": ["relaxations with a learned potential, and not DFT (134 atoms): 70 s on one shared H100.", "search for poses with the learned potential PET-MAD-S 1.6.0 and D3, 2 runs (134 atoms): 1,741 to 2,195 s each on 16 vCPUs (AMD EPYC).", "r²SCAN+rVV10 first steps from several poses in the DFT code, 4 runs (134 atoms): 773 to 2,504 s each on 8 vCPUs (AMD EPYC, Intel Xeon).", "r²SCAN+rVV10 relaxation, 5 runs (134 atoms): 514 to 1,867 s each on 8 vCPUs (AMD EPYC, Intel Xeon).", "run in the DFT code that needed more memory, 2 runs: 1,146 to 1,282 s each on 8 vCPUs (AMD EPYC).", "r²SCAN+rVV10 single point (134 atoms): 1,255 s on 16 vCPUs (Intel Xeon).", "r²SCAN+rVV10 single point, 3 runs (134 atoms): 970 to 1,790 s each on 8 vCPUs (AMD EPYC).", "rev-vdW-DF2 relaxation (134 atoms): 587 s on 8 vCPUs (Intel Xeon).", "rev-vdW-DF2 single point (134 atoms): 387 s on 8 vCPUs (Intel Xeon).", "vdW-DF2 relaxation (134 atoms): 1,285 s on 8 vCPUs (Intel Xeon).", "vdW-DF2 single point (134 atoms): 337 s on 8 vCPUs (Intel Xeon)."]}